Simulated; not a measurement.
{"formula": "Y2In3PuTe6", "space_group": "C2/m", "property": "effective masses", "method": {"name": "r²SCAN+rVV10 without spin–orbit coupling or phonons, as the bare bands' conductivity masses, averaged over each edge's carriers at 300 K", "program": "The DFT code and BoltzTraP2 26.3.1", "known_error": "We have no test on magnets or on bands as narrow as its electrons', whose masses depend strongly on the functional, and whose real carriers often hop as small polarons."}, "notes": ["A carrier's mass is the harmonic mean over directions.", "The distance to the next band is the least at one k-point, among the states within 0.1 eV of the edge.", "The moments are held in their order, which a real crystal may have lost at 300 K. Another order, even of nearly the same energy, can halve or double a heavy mass.", "In reality an actinide's 5f bands are much changed by spin–orbit coupling and by correlation, which are left out, so the figures for any edge that is made of them are only a rough guide.", "The remaining notes are on the crystal's structure and ground state.", "A partly filled 5f shell has several states in r²SCAN, and a calculation can end in one that is up to 0.1 eV per atom above the lowest, with another gap and another ranking of the magnetic orders.", "r²SCAN+rVV10 can choose the wrong magnetic order, or give one to a crystal that really has none."], "caution": "Some of these results are doubtful; see the notes after them.", "structure": {"cell": {"a": 7.661, "b": 13.212, "c": 8.368, "beta": 107.65}, "sites": [["Y", "4g", 0, 0.1669, 0], ["In", "2c", 0, 0, 0.5], ["In", "4h", 0, 0.3339, 0.5], ["Pu", "2b", 0, 0.5, 0], ["Te", "4i", 0.2347, 0, 0.2222], ["Te", "8j", 0.2443, 0.3307, 0.2238]], "relaxed_in": "r²SCAN+rVV10", "starting_structure": "a calculated one from the Alexandria database"}, "values": {"electron_mass_mₑ": 11, "electron_masses_by_direction_mₑ": {"at 8° from the normal to the bc plane": 8.1, "along b": 11, "at 8° from c": 20}, "electron_density_of_states_mass_mₑ": 10, "effective_density_of_conduction_states_at_300_K_per_cm3": 8.5e+20, "distance_to_the_next_conduction_band_of_its_spin_eV": 0.0, "hole_mass_mₑ": 0.85, "hole_masses_by_direction_mₑ": {"at 5° from c": 0.58, "at 5° from the normal to the bc plane": 1.0, "along b": 1.2}, "hole_density_of_states_mass_mₑ": 1.2, "effective_density_of_valence_states_at_300_K_per_cm3": 3.4e+19, "distance_to_the_next_valence_band_of_its_spin_eV": 0.52}, "ground_state": {"method": "r²SCAN+rVV10", "program": "dft", "energy_above_hull_meV_per_atom": 32, "magnetic_order": "antiferromagnetic"}, "notes_on_the_results": {"notes": ["The gap of these bands, 0.23 eV, is well under HSE06's, 0.56, so their edges may be other states than the real ones, or have other shapes.", "The magnetic cell is twice as large as the crystal's primitive cell. That folds the bands, so the next band can be the same one, brought from another wavevector.", "The remaining notes are on the crystal's structure and ground state.", "The ground state's moments on plutonium are the spins alone, without the orbital moments that spin–orbit coupling brings. The real moments on plutonium, and their order, may be quite different, or they may vanish.", "The ground state's band edges weren't searched for again with spin–orbit coupling, so its gap with that may be too wide.", "In r²SCAN+rVV10, a gap as narrow as this crystal's is often half the real one, or less."]}, "run_times": {"this_property": ["r²SCAN+rVV10 single point with band energies, 7 runs (24 atoms, 144 k-points, spin-polarised): from 7.9 min (bands at 182 k-points) to 25 min (bands at 320 k-points) on 16 vCPUs (Intel Xeon), summing to 91 min.", "BoltzTraP2, band interpolation and Boltzmann transport (24 atoms, 8 bands, 440 irreducible k-points): 14 s on 4 vCPUs (AMD EPYC).", "Together these used 24 vCPU-hours."]}}